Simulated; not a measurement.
{"formula": "MoTe2", "space_group": "C2/m", "property": "plasma frequency and Fermi velocity", "method": {"name": "r²SCAN+rVV10", "program": "The DFT code and BoltzTraP2 26.3.1", "known_error": "In our tests on 28 metals, its plasma frequencies missed the measured ones by 13% in the median and were mostly too high, most of all in the magnets Fe and FeSn, at 1.7 and 2.6 times the measured."}, "notes": ["BoltzTraP2 interpolated the bands from 8294 irreducible k-points. The sums over the Fermi surface are at 300 K, without spin–orbit coupling. The plasma frequency is Drude's, unscreened. All electrons are taken to have one mean free path λ, which isn't calculated. Correlations that make electrons heavier are left out."], "caution": "Some of these results are doubtful; see the notes after them.", "values": {"plasma_frequency_eV": 1.11, "rms_fermi_velocity_1e5_m_per_s": 2.31, "resistivity_times_mean_free_path_1e-16_ohm_m2": 103, "lowest_plasma_frequency_eV": 0.62, "highest_plasma_frequency_eV": 1.33, "resistivity_times_mean_free_path_along_best_axis_1e-16_ohm_m2": 69.1, "resistivity_times_mean_free_path_along_worst_axis_1e-16_ohm_m2": 238}, "structure": {"cell": {"a": 14.666, "b": 3.48, "c": 6.324, "beta": 102.8}, "sites": [["Mo", "4i", 0.2435, 0, 0.3164], ["Te", "4i", 0.1478, 0, 0.8762], ["Te", "4i", 0.3935, 0, 0.6548]], "relaxed_in": "r²SCAN+rVV10", "starting_structure": "a calculated one from the Alexandria database"}, "ground_state": {"method": "r²SCAN+rVV10", "program": "dft", "energy_above_hull_meV_per_atom": 17, "magnetic_order": "none"}, "notes_on_the_results": {"notes": ["The plasma frequency is 1.33 eV at 3° from c, 1.23 along b and 0.62 at 3° from the normal to the bc plane, with a root mean square of 1.11. On their own k-mesh, these sums have 0.23 states per eV and atom at the Fermi level.", "The resistivity times λ is 69.1 × 10⁻¹⁶ Ω m² at 5° from c, 96.0 along b and 238 at 5° from the normal to the bc plane, with a harmonic mean of 103.", "In this method it has few carriers, whose number rests on a slight overlap of the bands, so these figures are only rough.", "The remaining notes are on the crystal's structure and ground state.", "The crystal lies 17 meV per atom above another structure of this formula, a measured one (COD 9009147) in space group P6_3/mmc."]}, "run_times": {"this_property": ["r²SCAN+rVV10 single point with band energies, 13 runs (6 atoms, 336 k-points): from 8 s (bands at 128 k-points) to 28 s (bands at 2,073 k-points) on 16 vCPUs, summing to 3.9 min.", "BoltzTraP2, band interpolation and Boltzmann transport, 4 runs (6 atoms, 3 bands): from 3 s (128 irreducible k-points) to 39 s (2,740 irreducible k-points) on 4 vCPUs (AMD EPYC), summing to 51 s.", "BoltzTraP2, band interpolation and Boltzmann transport (6 atoms, 3 bands, 8,294 irreducible k-points): 3.0 min on 32 vCPUs (AMD EPYC).", "Together these used 2.7 vCPU-hours."]}}